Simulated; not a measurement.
{"material": "amorphous SiO₂/largely crystalline HfO₂ with an oxide layer of 75% Lu and 25% Nb", "family": "dipole layers between amorphous silica and largely crystalline hafnia", "design": {"dopant": "Lu", "codopant": "Nb", "share": 25}, "added_cations_1e14_per_cm2": {"Lu": 5.44, "Nb": 1.81}, "method": "Learned potentials made this structure. NEP89 quenched the two films, and PET-MAD relaxed them, and then, with every mass set to 25 u, melted the middle of the stack at 5000 K, held it at 3200 K for 4.5 ps, cooled it to 1400 K in 9 ps and then to 100 K, and relaxed it. r²SCAN at 500 eV (PAW, Γ point, dipole correction) then relaxed it for up to 12 steps, towards 0.12 eV/Å. Atoms tagged 0 stayed where the potentials put them, and those tagged 2 moved as one body. The undoped stacks' and crystalline oxides' values were calculated beforehand in the DFT code, with the same PAW files. A threshold shift is the vacuum step of a blank, which is the same stack with a layer of HfO₂, less this stack's.", "check_against_measurements": "This method missed its check: for six elements, differences between mean shifts were 0.32 V off, where 0.25 was allowed and predicting no change gives 0.44. That supports a large change's direction, and not its size. The other quantities are unchecked. No measured shift was compared for Lu. No measured shift was compared for Nb.", "limits": "There is no silicon channel, gate metal or fixed charge, and the layer was put at the interface by hand. The potentials have no explicit long-range electrostatics. PET-MAD's energies favour large dipoles more than r²SCAN's do, so it probably exaggerates differences between layers. The slab's free faces can set its gap. The melt's height is fixed by an assumed volume for each oxide, which the added thickness mostly repeats.", "note": "This is one small glass. Its step scatters from glass to glass by 0.6 to 1.2 V, depending on the layer, so only the mean of many is a prediction. A state's shares are as the DFT code divides it among the atoms, and another division would give other shares.", "zero_of_the_shifts": "The blank only adds HfO₂ to HfO₂, which should shift nothing, yet its vacuum step lies 0.26 ± 0.05 V from that of the stack with no layer, for an unknown cause. So the zero of these shifts is unsure by about that much, and those from the blank were mostly more negative than the measured ones. This layer's mean shift is negative from the blank and positive from the stack with no layer, so the calculation doesn't show which way it moves a threshold.", "threshold_shift_of_all_cells_V": {"mean": -0.088, "standard_error": 0.078, "cells": 126, "mean_from_the_stack_with_no_layer": 0.186}, "r2SCAN": {"vacuum_step_hafnia_less_silica_eV": -1.2, "slab_gap_eV": 3.994, "highest_filled_state_shares": {"O": 0.88, "Si": 0.0, "Hf": 0.03, "Lu": 0.08, "Nb": 0.01}, "lowest_empty_state_shares": {"O": 0.32, "Si": 0.01, "Hf": 0.04, "Lu": 0.02, "Nb": 0.61}, "threshold_shift_V": -0.419, "largest_force_left_eV_per_angstrom": 0.056, "dopants": {"Lu": {"effective_coordination_number": 6.05, "oxygen_bond_angstrom": 2.241, "share_of_its_oxygens_on_Si": 0.32, "share_of_its_oxygens_on_Hf": 0.52}, "Nb": {"effective_coordination_number": 4.21, "oxygen_bond_angstrom": 1.89, "share_of_its_oxygens_on_Si": 0.11, "share_of_its_oxygens_on_Hf": 0.44}}, "Si_O_Si_bridges": 44, "oxygens_on_one_Si": 8, "O_O_bonds": 0}, "structure_from_the_learned_potentials": {"cell_angstrom": [10.5, 10.5, 30.0], "elements": "O O O O O O Si Si O Si Si O Si Si O O O Si O O O O O Si O Si O O O O O O Si O O Si Si Si O Si O O O O Si O O O Si O O Si Si Si O Si O O O Si O Si O O O Si O O O Si O O O Hf O Hf O O Hf O O O O O Hf Hf O O O O O O Hf O Hf O O O O Hf O O O O O O Hf Hf Hf Hf O O Hf O O O Hf Hf O O O Hf O O O Hf Hf Hf O Hf O O O Hf Hf O O Hf O O O O O Hf Lu Nb O O O O O O Lu Nb Lu Lu Lu Lu O O O O O O O O", "tags": "0100101101011100000011111000011001011101100101010000111000100011111111112112211222121222121121121111222111121211222221222121222221211211121121111111111111111111111111", "positions_angstrom": [[6.141, 8.973, 7.778], [0.913, 3.796, 13.531], [9.391, 1.949, 9.538], [10.166, 5.298, 6.732], [0.976, 7.736, 10.358], [6.963, 2.756, 8.89], [8.329, 3.22, 9.717], [6.491, 9.981, 15.147], [1.742, 6.793, 5.96], [4.728, 8.89, 10.938], [8.683, 5.002, 7.338], [10.402, 2.472, 15.799], [7.699, 3.866, 12.891], [3.686, 0.253, 14.824], [5.403, 3.307, 6.933], [3.148, 7.397, 8.137], [1.824, 9.548, 8.461], [3.17, 6.574, 6.732], [3.683, 3.306, 8.91], [4.172, 9.455, 9.527], [6.063, 9.706, 11.44], [8.853, 3.529, 14.013], [9.777, 6.267, 11.691], [3.756, 3.525, 10.552], [5.09, 7.33, 10.646], [0.199, 6.823, 6.482], [8.494, 9.266, 7.054], [4.538, 7.1, 6.004], [6.724, 8.22, 5.483], [4.326, 2.331, 11.528], [3.253, 5.782, 17.21], [7.877, 6.436, 7.117], [0.592, 8.653, 9.048], [2.252, 3.862, 11.116], [10.077, 9.801, 9.531], [9.015, 0.398, 10.022], [0.663, 7.132, 11.837], [7.479, 9.585, 12.198], [7.638, 0.006, 9.292], [8.163, 6.482, 11.808], [3.537, 4.05, 13.363], [3.407, 5.007, 6.984], [8.854, 4.558, 8.912], [1.879, 6.078, 12.45], [5.357, 8.448, 6.421], [7.602, 5.494, 12.97], [4.016, 9.436, 6.763], [4.272, 1.654, 14.137], [8.147, 7.855, 6.272], [7.968, 3.675, 6.653], [6.979, 1.038, 6.945], [7.304, 10.127, 7.766], [4.638, 2.846, 13.063], [5.642, 5.891, 10.289], [8.613, 0.122, 11.593], [4.506, 4.257, 7.899], [0.11, 7.644, 7.884], [5.345, 5.358, 8.813], [7.968, 8.05, 12.068], [3.329, 9.028, 8.212], [9.567, 7.525, 5.504], [6.842, 2.643, 7.281], [8.098, 3.427, 11.335], [0.19, 5.051, 15.735], [3.654, 8.908, 12.084], [10.33, 3.76, 14.785], [4.777, 4.736, 11.056], [6.697, 0.924, 15.83], [7.248, 6.003, 10.537], [2.11, 4.436, 12.644], [0.752, 8.239, 12.987], [3.525, 0.653, 16.378], [10.332, 3.569, 24.515], [3.367, 9.224, 19.233], [8.306, 0.106, 18.675], [10.33, 10.259, 22.99], [5.08, 9.141, 22.703], [6.787, 5.292, 20.815], [6.701, 9.283, 19.19], [5.08, 6.419, 22.504], [5.081, 3.889, 22.694], [6.828, 3.57, 24.513], [3.259, 2.556, 20.441], [8.58, 9.144, 22.697], [5.043, 1.476, 20.378], [6.83, 5.008, 22.984], [10.332, 6.375, 24.455], [10.328, 1.126, 24.467], [1.831, 7.937, 18.6], [1.579, 9.139, 22.698], [10.344, 5.321, 20.931], [3.329, 5.305, 20.649], [1.579, 7.667, 24.087], [1.307, 5.29, 18.807], [6.908, 3.937, 18.975], [8.581, 3.894, 22.701], [3.074, 3.095, 17.084], [3.322, 7.834, 20.685], [5.042, 2.806, 18.769], [3.281, 3.981, 18.837], [5.088, 1.168, 22.506], [8.58, 6.422, 22.501], [3.327, 8.815, 24.517], [6.844, 0.006, 20.846], [6.792, 7.829, 20.632], [5.044, 0.077, 18.898], [1.284, 6.337, 16.893], [1.58, 2.42, 24.092], [8.529, 6.683, 20.365], [5.079, 7.668, 24.09], [7.082, 3.102, 17.185], [6.987, 6.14, 16.526], [10.332, 5.006, 22.984], [3.331, 6.373, 24.459], [1.584, 6.416, 22.501], [10.328, 8.817, 24.514], [3.33, 10.254, 22.989], [8.626, 1.298, 20.385], [6.829, 6.376, 24.458], [6.83, 8.818, 24.516], [8.581, 1.174, 22.506], [1.54, 1.368, 20.419], [1.582, 3.887, 22.697], [10.288, 7.744, 20.313], [3.331, 3.567, 24.514], [3.331, 5.005, 22.984], [8.579, 7.672, 24.086], [5.082, 2.422, 24.088], [3.333, 1.125, 24.458], [5.086, 6.582, 20.323], [1.576, 1.167, 22.509], [8.196, 7.983, 18.579], [2.333, 10.042, 14.354], [6.83, 10.26, 22.991], [10.29, 3.962, 19.439], [10.315, 0.017, 20.694], [6.895, 2.515, 20.442], [8.58, 2.421, 24.092], [1.77, 0.108, 18.761], [10.325, 2.559, 20.881], [6.834, 1.127, 24.466], [8.633, 5.19, 18.957], [1.31, 2.718, 18.814], [1.571, 6.705, 20.359], [3.021, 7.922, 13.739], [4.982, 5.858, 16.345], [5.029, 8.04, 18.761], [10.366, 10.401, 16.671], [1.792, 7.633, 15.522], [7.384, 9.914, 13.792], [6.234, 3.202, 13.231], [8.951, 2.589, 18.766], [1.6, 1.514, 16.987], [8.233, 7.504, 16.554], [5.103, 2.321, 16.606], [0.308, 9.014, 14.99], [10.361, 9.238, 18.661], [8.571, 1.541, 16.877], [5.098, 4.229, 15.646], [3.313, 0.026, 20.857], [4.538, 6.881, 14.923], [8.953, 7.868, 14.934], [4.935, 9.684, 14.719], [5.278, 5.278, 18.667], [10.138, 7.51, 17.175], [6.963, 8.986, 16.383]]}, "structure_after_r2SCAN": {"cell_angstrom": [10.5, 10.5, 30.0], "elements": "O O O O O O Si Si O Si Si O Si Si O O O Si O O O O O Si O Si O O O O O O Si O O Si Si Si O Si O O O O Si O O O Si O O Si Si Si O Si O O O Si O Si O O O Si O O O Si O O O Hf O Hf O O Hf O O O O O Hf Hf O O O O O O Hf O Hf O O O O Hf O O O O O O Hf Hf Hf Hf O O Hf O O O Hf Hf O O O Hf O O O Hf Hf Hf O Hf O O O Hf Hf O O Hf O O O O O Hf Lu Nb O O O O O O Lu Nb Lu Lu Lu Lu O O O O O O O O", "tags": "0100101101011100000011111000011001011101100101010000111000100011111111112112211222121222121121121111222111121211222221222121222221211211121121111111111111111111111111", "positions_angstrom": [[6.141, 8.973, 7.778], [0.729, 3.78, 13.349], [9.391, 1.949, 9.538], [10.166, 5.298, 6.732], [0.968, 7.688, 10.306], [6.963, 2.756, 8.89], [8.322, 3.22, 9.705], [6.26, 9.918, 14.988], [1.742, 6.793, 5.96], [4.673, 8.916, 10.947], [8.683, 5.002, 7.338], [10.231, 2.548, 15.63], [7.543, 3.916, 12.811], [3.485, 0.23, 14.664], [5.403, 3.307, 6.933], [3.148, 7.397, 8.137], [1.824, 9.548, 8.461], [3.17, 6.574, 6.732], [3.683, 3.306, 8.91], [4.172, 9.455, 9.527], [6.021, 9.723, 11.374], [8.678, 3.578, 13.931], [9.68, 6.228, 11.59], [3.688, 3.529, 10.53], [4.969, 7.321, 10.74], [0.199, 6.823, 6.482], [8.494, 9.266, 7.054], [4.538, 7.1, 6.004], [6.724, 8.22, 5.483], [4.222, 2.323, 11.496], [3.083, 5.666, 17.019], [7.877, 6.436, 7.117], [0.592, 8.653, 9.048], [2.155, 3.86, 11.008], [10.077, 9.801, 9.531], [9.016, 0.403, 10.017], [0.56, 7.084, 11.752], [7.432, 9.604, 12.123], [7.638, 0.006, 9.292], [8.078, 6.511, 11.728], [3.366, 4.027, 13.287], [3.407, 5.007, 6.984], [8.854, 4.558, 8.912], [1.774, 6.056, 12.367], [5.357, 8.448, 6.421], [7.454, 5.545, 12.878], [4.016, 9.436, 6.763], [4.131, 1.658, 14.084], [8.147, 7.855, 6.272], [7.968, 3.675, 6.653], [6.979, 1.038, 6.945], [7.304, 10.127, 7.766], [4.508, 2.859, 13.026], [5.556, 5.911, 10.295], [8.584, 0.151, 11.582], [4.506, 4.257, 7.899], [0.11, 7.644, 7.884], [5.345, 5.358, 8.813], [7.953, 8.09, 11.947], [3.329, 9.028, 8.212], [9.567, 7.525, 5.504], [6.842, 2.643, 7.281], [8.013, 3.457, 11.292], [0.036, 5.145, 15.494], [3.551, 9.06, 12.032], [10.171, 3.819, 14.616], [4.689, 4.748, 11.048], [6.45, 0.845, 15.694], [7.166, 6.057, 10.457], [1.972, 4.41, 12.533], [0.617, 8.209, 12.872], [3.342, 0.52, 16.244], [10.069, 3.609, 24.161], [3.123, 9.302, 18.886], [8.08, 0.15, 18.332], [10.067, 10.299, 22.635], [4.818, 9.181, 22.348], [6.547, 5.33, 20.488], [6.464, 9.341, 18.819], [4.817, 6.459, 22.149], [4.818, 3.929, 22.339], [6.565, 3.61, 24.158], [2.939, 2.58, 20.118], [8.317, 9.184, 22.343], [4.779, 1.594, 20.053], [6.567, 5.048, 22.629], [10.07, 6.415, 24.101], [10.065, 1.166, 24.112], [1.622, 7.943, 18.267], [1.316, 9.179, 22.344], [10.078, 5.356, 20.592], [3.117, 5.354, 20.226], [1.316, 7.707, 23.732], [1.036, 5.312, 18.503], [6.697, 4.016, 18.643], [8.318, 3.934, 22.346], [2.817, 3.007, 16.75], [3.078, 7.903, 20.344], [4.748, 3.078, 18.535], [2.83, 3.946, 18.476], [4.825, 1.208, 22.151], [8.317, 6.462, 22.146], [3.064, 8.855, 24.163], [6.602, 0.044, 20.493], [6.547, 7.886, 20.266], [4.827, 0.246, 18.554], [1.168, 6.413, 16.662], [1.317, 2.46, 23.737], [8.284, 6.729, 20.02], [4.817, 7.708, 23.735], [6.819, 3.09, 16.903], [6.91, 6.019, 16.072], [10.07, 5.046, 22.629], [3.068, 6.413, 24.104], [1.322, 6.456, 22.146], [10.066, 8.856, 24.16], [3.067, 10.293, 22.634], [8.347, 1.342, 20.052], [6.567, 6.416, 24.104], [6.568, 8.857, 24.161], [8.318, 1.214, 22.152], [1.252, 1.39, 20.089], [1.319, 3.927, 22.342], [10.062, 7.77, 19.971], [3.069, 3.607, 24.16], [3.068, 5.045, 22.63], [8.316, 7.712, 23.731], [4.819, 2.462, 23.734], [3.07, 1.165, 24.104], [4.862, 6.651, 19.947], [1.313, 1.207, 22.154], [8.002, 8.019, 18.258], [2.085, 10.142, 14.181], [6.568, 10.3, 22.636], [10.015, 3.998, 19.116], [10.037, 0.047, 20.362], [6.639, 2.562, 20.108], [8.318, 2.461, 23.738], [1.478, 0.116, 18.448], [10.06, 2.599, 20.558], [6.572, 1.167, 24.112], [8.417, 5.263, 18.595], [1.018, 2.734, 18.463], [1.355, 6.753, 20.032], [2.905, 7.917, 13.588], [4.872, 5.791, 16.132], [4.77, 8.172, 18.429], [10.101, 10.458, 16.377], [1.729, 7.731, 15.361], [7.241, 9.918, 13.701], [6.1, 3.225, 13.156], [8.679, 2.645, 18.455], [1.362, 1.432, 16.659], [8.043, 7.442, 16.257], [4.863, 2.256, 16.451], [0.11, 8.986, 14.832], [10.073, 9.281, 18.364], [8.351, 1.582, 16.572], [4.871, 4.168, 15.441], [3.06, 0.075, 20.509], [4.383, 6.852, 14.742], [8.708, 7.901, 14.65], [4.715, 9.642, 14.503], [5.374, 5.589, 18.228], [9.981, 7.6, 16.81], [6.675, 8.867, 16.178]]}, "run_times": ["melt and quench of 2 cells with the learned potential PET-MAD, 64 runs (166 atoms): 3,004 to 6,030 s each on 4 vCPUs (AMD EPYC).", "r²SCAN relaxation, 127 runs (166 atoms): 113 to 1,209 s each on 16 vCPUs (AMD EPYC, Intel Xeon).", "HSE06 single point, 4 runs (166 atoms): 428 to 587 s each on 16 vCPUs (AMD EPYC)."]}